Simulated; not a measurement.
{"formula": "Y3Ru2Ge7", "space_group": "Cmmm", "property": "optical response and colour of a metal", "method": {"name": "r²SCAN", "program": "dft", "known_error": "In our tests on 21 metals, its reflectance near 633 nm missed the measured one by 4 percentage points in the median, but by 19 to 28 in copper, TiN and AuAl₂, and in an earlier test by 38 in VN."}, "notes": ["The spectrum is that of independent particles, without local fields or spin–orbit coupling. The free electrons' damping isn't calculated, but taken as 0.1 eV. The transitions between bands are smeared by 0.1 eV, and their lifetimes, which would smooth peaks and dips, are left out.", "A reflectance is a flat surface's at normal incidence, and the colour is that of its mirror reflection in daylight. They and ε are means over polarisations. The film is free-standing and has that mean ε, and the sunlight is AM1.5G. The sphere is far smaller than the wavelength, and a value for a range is a mean over photon energy.", "The lowest plasmon is taken as the first energy at which ε₁ rises through zero with an ε₂ under 2, or under 5 if that zero is sharp. The strongest peak of energy loss can lie far higher. Over 8 eV ε₁ often grazes zero, so the plasmon can be many eV wide, and another zero could have counted. Its energy hasn't been tested against measurement."], "values": {"unscreened_plasma_energy_of_free_electrons_eV": 3.52, "least_unscreened_plasma_energy_over_polarisations_eV": 2.08, "polarisation_of_plasmon_and_onset": "along c", "lowest_plasmon_eV": 16.8, "interband_onset_eV": null, "reflectance_percent": {"450 nm": 52, "550 nm": 51, "633 nm": 52, "650 nm": 51}, "permittivity_at_633_nm": {"ε1": 2.0, "ε2": 21}, "interband_ε2": {"0.5 eV": 81, "0.75 eV": 47, "1 eV": 38, "1.25 eV": 27, "1.5 eV": 21, "2 eV": 20, "3 eV": 14, "5 eV": 9.7}, "colour_CIELAB": {"L*": 77, "a*": 0, "b*": 0, "C*": 0}, "sunlight_absorbed_by_an_opaque_piece_percent": 42, "daylight_through_a_10_nm_film_percent": 23, "width_of_hyperbolic_range_eV": 0.0, "absorption_of_a_small_sphere_in_water_um2_per_um3": {"400 to 700 nm": 14, "700 to 1350 nm": 5.9}, "mean_interband_ε2_from_800_to_2500_nm": 39}, "structure": {"cell": {"a": 4.333, "b": 25.327, "c": 4.259}, "sites": [["Y", "2a", 0, 0, 0], ["Y", "4j", 0, 0.3164, 0.5], ["Ru", "4i", 0, 0.1276, 0], ["Ge", "2c", 0.5, 0, 0.5], ["Ge", "4i", 0, 0.2221, 0], ["Ge", "4i", 0, 0.414, 0], ["Ge", "4j", 0, 0.0848, 0.5]], "relaxed_in": "r²SCAN", "starting_structure": "a calculated one from the Alexandria database"}, "ground_state": {"method": "r²SCAN", "program": "dft", "energy_above_hull_meV_per_atom": 50, "magnetic_order": "none"}, "notes_on_the_results": {"notes": ["The free electrons' plasma energy is 3.52 eV (3.8 along a, 2.1 along b and 4.3 along c). The plasmon is given for light polarised along c, where the crystal conducts best. That polarisation's ε₁ first rises through zero at 1.68 eV, but with an ε₂ of 12 that is too damped to count as a plasmon. The lowest zero that is sharp, or has little loss, is the plasmon at 16.80 eV.", "For light polarised along c, the ε₂ of the transitions between bands is already over 1 at 0.3 eV, the lowest energy that is looked at, so no onset is given. A clear window, in which it stays under 1 just above the plasmon, is looked for only where the plasmon lies under 5 eV.", "At 633 nm, by axis, ε is 3.6 + 18i along a, −3.5 + 30i along b and 5.9 + 14i along c. Depending on the polarisation, it reflects 49% along a, 62% along b and 43% along c, a contrast of 19 points.", "The absorption of a small sphere of it in water has no strong, clear peak between 0.5 and 5 eV, but rises to 52 μm² per μm³ by 5 eV. The sphere's plasmon needs ε₁ near −3.5 and a small ε₂.", "From 1.88 eV to 2.81 eV, ε₁ is negative for one polarisation and positive for another, and that is the widest of several such stretches. But to count as hyperbolic it has to be larger in size than ε₂ in both, and no such range is 0.05 eV wide. Within that stretch it comes nearest at 2.08 eV, where ε is 3.4 + 19i along a, −5.0 + 24i along b and 5.6 + 16i along c."]}, "run_times": {"this_property": ["r²SCAN single point with independent-particle optics (12 atoms, 240 k-points, 60-point k-mesh for the optics, 176 bands, k·p interpolation between the k-points): 2.4 min on 4 vCPUs (AMD EPYC)."]}}